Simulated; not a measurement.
{"material": "amorphous SiO₂/largely crystalline HfO₂ with an oxide layer of 75% Ce and 25% V", "family": "dipole layers between amorphous silica and largely crystalline hafnia", "design": {"dopant": "V", "codopant": "Ce", "share": 75}, "added_cations_1e14_per_cm2": {"Ce": 5.44, "V": 1.81}, "method": "Learned potentials made this structure. NEP89 quenched the two films, and PET-MAD relaxed them, and then, with every mass set to 25 u, melted the middle of the stack at 5000 K, held it at 3200 K for 4.5 ps, cooled it to 1400 K in 9 ps and then to 100 K, and relaxed it. r²SCAN at 500 eV (PAW, Γ point, dipole correction) then relaxed it for up to 12 steps, towards 0.12 eV/Å. Atoms tagged 0 stayed where the potentials put them, and those tagged 2 moved as one body. The undoped stacks' and crystalline oxides' values were calculated beforehand in the DFT code, with the same PAW files. A threshold shift is the vacuum step of a blank, which is the same stack with a layer of HfO₂, less this stack's.", "check_against_measurements": "This method missed its check: for six elements, differences between mean shifts were 0.32 V off, where 0.25 was allowed and predicting no change gives 0.44. That supports a large change's direction, and not its size. The other quantities are unchecked. No measured shift was compared for Ce. No measured shift was compared for V.", "limits": "There is no silicon channel, gate metal or fixed charge, and the layer was put at the interface by hand. The potentials have no explicit long-range electrostatics. PET-MAD's energies favour large dipoles more than r²SCAN's do, so it probably exaggerates differences between layers. The slab's free faces can set its gap. The melt's height is fixed by an assumed volume for each oxide, which the added thickness mostly repeats.", "note": "This is one small glass. Its step scatters from glass to glass by 0.6 to 1.2 V, depending on the layer, so only the mean of many is a prediction. A state's shares are as the DFT code divides it among the atoms, and another division would give other shares.", "zero_of_the_shifts": "The blank only adds HfO₂ to HfO₂, which should shift nothing, yet its vacuum step lies 0.26 ± 0.05 V from that of the stack with no layer, for an unknown cause. So the zero of these shifts is unsure by about that much, and those from the blank were mostly more negative than the measured ones.", "threshold_shift_of_all_cells_V": {"mean": -0.461, "standard_error": 0.061, "cells": 122, "mean_from_the_stack_with_no_layer": -0.198}, "r2SCAN": {"vacuum_step_hafnia_less_silica_eV": -1.429, "slab_gap_eV": 1.363, "highest_filled_state_shares": {"O": 0.96, "Si": 0.0, "Hf": 0.04, "Ce": 0.0, "V": 0.0}, "lowest_empty_state_shares": {"O": 0.04, "Si": 0.0, "Hf": 0.0, "Ce": 0.96, "V": 0.0}, "threshold_shift_V": 0.681, "largest_force_left_eV_per_angstrom": 0.084, "dopants": {"Ce": {"effective_coordination_number": 4.61, "oxygen_bond_angstrom": 2.213, "share_of_its_oxygens_on_Si": 0.39, "share_of_its_oxygens_on_Hf": 0.57}, "V": {"effective_coordination_number": 3.97, "oxygen_bond_angstrom": 1.707, "share_of_its_oxygens_on_Si": 0.12, "share_of_its_oxygens_on_Hf": 0.5}}, "Si_O_Si_bridges": 41, "oxygens_on_one_Si": 14, "O_O_bonds": 0}, "structure_from_the_learned_potentials": {"cell_angstrom": [10.5, 10.5, 30.0], "elements": "O Si Si O Si Si O O O O O O O O Si Si O Si O O Si O Si O O O O O O O O O Si Si Si Si O Si O O O O O O O O O Si Si Si O O Si O Si Si Si O O Si O Si O O O O O O O O Si O O O O Hf O Hf Hf O O Hf O O Hf O O O O O O O O O Hf O O O O Hf Hf O Hf Hf Hf O O Hf O Hf O O Hf Hf Hf O Hf O Hf Hf O Hf O O O O O O O O O O O O Hf O O Hf O O Hf Hf O O O O O O O Ce O O Ce O O O O O O O Ce Ce O O V V Ce Ce O", "tags": "0011110101001001111010101000011110000011100111111000010001011110000010012121122121112112222211121212122112222122222112121111111221211112222112121111111111111111111111111", "positions_angstrom": [[3.792, 8.636, 7.884], [7.759, 6.128, 6.152], [9.484, 2.88, 9.66], [5.818, 3.742, 18.768], [0.04, 8.674, 9.186], [0.934, 9.279, 11.891], [2.529, 9.743, 5.955], [4.018, 4.994, 10.048], [0.84, 8.974, 7.759], [9.709, 7.261, 9.317], [9.82, 1.981, 8.287], [0.315, 0.647, 6.267], [1.127, 8.662, 10.392], [5.934, 2.507, 5.861], [5.158, 8.145, 8.626], [4.845, 9.916, 10.882], [6.545, 4.334, 12.695], [3.174, 1.251, 9.27], [4.893, 9.824, 12.518], [5.305, 6.587, 8.243], [9.122, 0.181, 10.876], [7.894, 6.068, 7.762], [3.278, 3.83, 10.934], [7.062, 10.428, 5.815], [6.263, 2.827, 10.252], [6.581, 5.103, 5.703], [7.075, 1.338, 8.013], [5.059, 8.904, 5.578], [7.426, 7.683, 5.742], [5.016, 8.44, 10.204], [2.306, 9.65, 12.59], [6.101, 0.262, 10.325], [5.966, 3.087, 11.86], [0.003, 4.905, 6.29], [1.467, 10.311, 7.04], [2.9, 5.617, 6.084], [6.392, 8.9, 7.883], [5.436, 4.038, 6.169], [2.135, 4.426, 11.883], [3.642, 8.733, 14.634], [0.182, 3.066, 10.718], [0.161, 3.307, 6.137], [8.515, 2.015, 5.964], [4.342, 3.135, 11.933], [0.06, 0.145, 11.697], [8.636, 1.689, 10.468], [2.757, 2.666, 9.911], [9.335, 2.729, 15.959], [6.085, 1.515, 9.287], [7.073, 1.446, 6.395], [10.377, 5.223, 7.889], [4.625, 1.343, 8.593], [3.629, 8.592, 6.249], [8.816, 4.425, 9.573], [6.535, 8.962, 6.244], [9.963, 1.967, 6.667], [4.356, 5.309, 8.508], [2.581, 2.3, 16.46], [9.2, 5.596, 5.569], [2.204, 1.402, 15.14], [3.439, 0.109, 10.415], [3.581, 9.888, 13.522], [9.413, 9.806, 9.52], [1.372, 5.433, 5.616], [4.016, 4.548, 5.497], [2.956, 5.472, 7.71], [5.168, 4.098, 7.784], [2.117, 0.875, 8.114], [7.966, 3.093, 16.811], [3.246, 7.139, 5.677], [9.157, 5.873, 8.742], [10.214, 4.118, 16.053], [4.307, 7.491, 24.503], [2.626, 6.872, 19.772], [0.81, 10.305, 24.458], [7.745, 7.566, 19.393], [7.477, 5.461, 15.622], [0.809, 3.686, 22.968], [4.31, 8.937, 22.981], [8.584, 7.669, 17.512], [6.062, 5.1, 22.486], [4.272, 8.07, 19.109], [5.668, 6.716, 19.511], [4.32, 4.198, 20.888], [4.309, 3.685, 22.97], [0.827, 4.187, 20.782], [0.248, 8.13, 12.819], [6.061, 10.35, 22.496], [0.808, 5.051, 24.443], [7.807, 10.305, 24.457], [7.811, 5.052, 24.443], [2.56, 5.099, 22.487], [7.735, 6.234, 20.924], [3.49, 0.839, 14.265], [2.839, 9.078, 16.419], [7.807, 2.247, 24.499], [8.074, 9.012, 20.743], [7.807, 7.492, 24.501], [3.635, 7.366, 17.252], [6.058, 6.347, 24.073], [0.886, 7.849, 18.889], [4.307, 2.245, 24.501], [0.809, 8.939, 22.983], [2.592, 4.988, 20.346], [7.696, 2.769, 18.786], [2.56, 2.571, 22.686], [9.559, 7.824, 22.691], [7.809, 8.938, 22.982], [9.558, 10.351, 22.501], [6.168, 4.988, 20.372], [6.058, 7.824, 22.69], [2.558, 10.352, 22.498], [9.558, 6.346, 24.073], [9.557, 1.104, 24.082], [2.559, 6.347, 24.073], [0.767, 1.156, 20.18], [9.585, 10.353, 20.37], [0.809, 2.247, 24.497], [2.534, 0.031, 20.324], [6.058, 1.1, 24.08], [6.177, 8.984, 18.556], [9.016, 5.755, 16.83], [0.931, 9.128, 20.798], [7.274, 10.25, 16.266], [4.106, 9.204, 20.761], [4.482, 10.239, 16.91], [7.764, 3.684, 20.758], [9.558, 2.572, 22.687], [4.313, 10.303, 24.455], [9.888, 6.976, 19.894], [4.31, 5.051, 24.443], [3.158, 1.539, 19.077], [9.662, 7.112, 15.237], [0.642, 5.958, 17.847], [4.367, 2.772, 17.591], [9.56, 5.099, 22.485], [6.057, 2.572, 22.686], [7.808, 3.686, 22.968], [2.56, 7.825, 22.691], [9.689, 3.474, 18.935], [9.406, 5.069, 20.316], [2.559, 1.102, 24.08], [4.196, 4.543, 16.384], [0.809, 7.491, 24.502], [2.714, 4.104, 18.513], [1.54, 0.014, 15.722], [6.39, 1.856, 12.869], [1.536, 6.039, 14.46], [8.701, 2.418, 14.477], [7.496, 0.369, 13.822], [1.065, 8.203, 16.812], [10.119, 9.504, 18.598], [9.729, 9.497, 16.398], [8.059, 5.375, 18.624], [8.401, 1.116, 19.526], [10.088, 1.536, 16.786], [2.549, 9.326, 18.65], [5.456, 2.359, 15.922], [8.085, 10.074, 11.948], [1.268, 2.253, 14.145], [0.405, 3.574, 12.742], [0.998, 2.44, 18.454], [9.813, 5.476, 13.046], [9.263, 9.994, 14.482], [6.07, 10.355, 17.464], [0.097, 6.721, 13.873], [6.439, 3.864, 14.894], [2.388, 5.488, 16.58], [6.066, 1.35, 18.287]]}, "structure_after_r2SCAN": {"cell_angstrom": [10.5, 10.5, 30.0], "elements": "O Si Si O Si Si O O O O O O O O Si Si O Si O O Si O Si O O O O O O O O O Si Si Si Si O Si O O O O O O O O O Si Si Si O O Si O Si Si Si O O Si O Si O O O O O O O O Si O O O O Hf O Hf Hf O O Hf O O Hf O O O O O O O O O Hf O O O O Hf Hf O Hf Hf Hf O O Hf O Hf O O Hf Hf Hf O Hf O Hf Hf O Hf O O O O O O O O O O O O Hf O O Hf O O Hf Hf O O O O O O O Ce O O Ce O O O O O O O Ce Ce O O V V Ce Ce O", "tags": "0011110101001001111010101000011110000011100111111000010001011110000010012121122121112112222211121212122112222122222112121111111221211112222112121111111111111111111111111", "positions_angstrom": [[3.792, 8.636, 7.884], [7.759, 6.128, 6.152], [9.495, 2.896, 9.633], [6.101, 3.641, 18.546], [0.048, 8.673, 9.174], [0.997, 9.34, 11.845], [2.529, 9.743, 5.955], [4.019, 4.98, 10.05], [0.84, 8.974, 7.759], [9.724, 7.26, 9.319], [9.82, 1.981, 8.287], [0.315, 0.647, 6.267], [1.162, 8.708, 10.356], [5.934, 2.507, 5.861], [5.158, 8.145, 8.626], [4.896, 9.913, 10.828], [6.579, 4.348, 12.649], [3.179, 1.238, 9.265], [4.975, 9.832, 12.447], [5.305, 6.587, 8.243], [9.143, 0.193, 10.835], [7.894, 6.068, 7.762], [3.3, 3.805, 10.941], [7.062, 10.428, 5.815], [6.29, 2.832, 10.23], [6.581, 5.103, 5.703], [7.075, 1.338, 8.013], [5.059, 8.904, 5.578], [7.426, 7.683, 5.742], [5.043, 8.422, 10.201], [2.342, 9.786, 12.558], [6.148, 0.259, 10.279], [6.006, 3.081, 11.837], [0.003, 4.905, 6.29], [1.467, 10.311, 7.04], [2.9, 5.617, 6.084], [6.392, 8.9, 7.883], [5.436, 4.038, 6.169], [2.152, 4.344, 11.921], [3.747, 8.659, 14.458], [0.242, 3.093, 10.621], [0.161, 3.307, 6.137], [8.515, 2.015, 5.964], [4.385, 3.107, 11.922], [0.08, 0.181, 11.659], [8.677, 1.72, 10.493], [2.771, 2.644, 9.925], [9.556, 2.698, 15.724], [6.084, 1.526, 9.269], [7.073, 1.446, 6.395], [10.377, 5.223, 7.889], [4.625, 1.343, 8.593], [3.629, 8.592, 6.249], [8.809, 4.428, 9.572], [6.535, 8.962, 6.244], [9.963, 1.967, 6.667], [4.356, 5.309, 8.508], [2.768, 2.321, 16.335], [9.2, 5.596, 5.569], [2.377, 1.366, 15.066], [3.475, 0.085, 10.384], [3.677, 9.885, 13.431], [9.424, 9.814, 9.492], [1.372, 5.433, 5.616], [4.016, 4.548, 5.497], [2.956, 5.472, 7.71], [5.168, 4.098, 7.784], [2.117, 0.875, 8.114], [8.18, 3.002, 16.58], [3.246, 7.139, 5.677], [9.157, 5.873, 8.742], [10.378, 4.116, 15.734], [4.612, 7.365, 24.298], [2.901, 6.735, 19.558], [1.114, 10.179, 24.253], [7.997, 7.45, 19.231], [7.63, 5.451, 15.548], [1.114, 3.56, 22.763], [4.614, 8.811, 22.776], [8.875, 7.616, 17.39], [6.366, 4.974, 22.281], [4.544, 7.924, 18.921], [5.934, 6.59, 19.352], [4.611, 4.061, 20.678], [4.613, 3.559, 22.765], [1.121, 4.045, 20.566], [0.389, 8.145, 12.766], [6.366, 10.224, 22.291], [1.113, 4.925, 24.238], [8.111, 10.179, 24.252], [8.116, 4.926, 24.238], [2.864, 4.973, 22.282], [8.03, 6.112, 20.752], [3.676, 0.809, 14.224], [3.07, 8.984, 16.281], [8.111, 2.121, 24.294], [8.38, 8.919, 20.528], [8.111, 7.366, 24.296], [3.896, 7.253, 17.049], [6.362, 6.221, 23.868], [1.157, 7.733, 18.691], [4.611, 2.119, 24.296], [1.114, 8.813, 22.778], [2.883, 4.861, 20.157], [7.985, 2.667, 18.56], [2.864, 2.444, 22.481], [9.864, 7.698, 22.486], [8.113, 8.812, 22.777], [9.862, 10.225, 22.296], [6.46, 4.861, 20.175], [6.362, 7.698, 22.485], [2.863, 10.226, 22.294], [9.863, 6.22, 23.868], [9.862, 0.978, 23.877], [2.863, 6.221, 23.868], [1.082, 1.053, 20.044], [9.898, 10.248, 20.176], [1.113, 2.121, 24.293], [2.832, -0.112, 20.152], [6.363, 0.974, 23.875], [6.434, 8.865, 18.385], [9.236, 5.712, 16.64], [1.226, 9.008, 20.597], [7.546, 10.194, 16.164], [4.4, 9.072, 20.559], [4.75, 10.136, 16.745], [8.066, 3.552, 20.529], [9.862, 2.446, 22.482], [4.617, 10.177, 24.25], [10.18, 6.853, 19.7], [4.614, 4.925, 24.238], [3.429, 1.408, 18.883], [9.847, 7.086, 15.095], [0.927, 5.831, 17.64], [4.611, 2.643, 17.488], [9.864, 4.973, 22.28], [6.361, 2.446, 22.482], [8.112, 3.56, 22.764], [2.864, 7.699, 22.486], [9.971, 3.431, 18.668], [9.701, 4.966, 20.125], [2.863, 0.976, 23.876], [4.5, 4.453, 16.175], [1.113, 7.365, 24.297], [2.984, 3.978, 18.332], [1.768, -0.017, 15.716], [6.481, 1.877, 12.847], [1.75, 6.051, 14.352], [8.968, 2.356, 14.231], [7.631, 0.385, 13.784], [1.309, 8.095, 16.625], [10.47, 9.439, 18.41], [9.989, 9.449, 16.238], [8.315, 5.288, 18.445], [8.81, 1.02, 19.209], [10.328, 1.532, 16.565], [2.832, 9.203, 18.474], [5.684, 2.204, 15.849], [8.108, 10.076, 11.905], [1.418, 2.161, 14.058], [0.394, 3.43, 12.682], [1.236, 2.298, 18.297], [10.007, 5.466, 12.908], [9.447, 10.005, 14.362], [6.32, 10.264, 17.344], [0.3, 6.688, 13.744], [6.483, 3.896, 14.843], [2.649, 5.378, 16.391], [6.324, 1.216, 18.233]]}, "run_times": ["melt and quench of 2 cells with the learned potential PET-MAD, 64 runs (169 atoms): 2,076 to 7,426 s each on 4 vCPUs (AMD EPYC, Intel Xeon).", "r²SCAN relaxation, 126 runs (169 atoms): 527 to 4,284 s each on 16 vCPUs (AMD EPYC, Intel Xeon).", "HSE06 single point, 4 runs (169 atoms): 1,064 to 1,341 s each on 16 vCPUs (AMD EPYC, Intel Xeon).", "r²SCAN relaxation, with no result as it passed its time limit: 21,604 s on 16 vCPUs (Intel Xeon)."]}